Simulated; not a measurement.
{"formula": "CaBi2O4", "space_group": "R-3m", "property": "electric field gradients and quadrupole couplings", "method": {"name": "r²SCAN+rVV10", "program": "dft", "known_error": "In our tests on 74 crystals, 83 quadrupole couplings of various elements lay typically 10% from the measured ones, and within 25% four times in five, though small ones can be far off."}, "notes": ["The gradients are for atoms at rest. Vzz is the tensor's principal value of largest size. A coupling is the size of eQVzz/h, for the isotope's tabulated quadrupole moment Q (Stone, IAEA, INDC(NDS)-0833, 2021, and for Bi arXiv:2503.19488). A site's number counts its element's sites in the structure's order. The gradients are calculated with harder PAW data than usual, which can change the gradients at elements other than Bi by about a tenth.", "Spin–orbit coupling is left out, which can move the gradients at and beside Bi. In our tests it moved some heavy elements' by next to nothing, and Bi's in Bi₂Se₃ by over half.", "The remaining notes are on the crystal's structure and ground state.", "Without spin–orbit coupling, a wide gap in r²SCAN+rVV10 of an oxide of Bi is typically within about 10% of the measured edge of absorption."], "values": {"sites": {"Ca": {"Vzz_1e21_V_per_m2": 3.34, "asymmetry": 0.0, "isotope": "43Ca", "quadrupole_coupling_size_MHz": 3.3, "highest_NQR_line_MHz": 0.706}, "Bi": {"Vzz_1e21_V_per_m2": -92.9, "asymmetry": 0.0, "Vzz_axis": "along c (towards a neighbouring O)", "isotope": "209Bi", "quadrupole_coupling_size_MHz": 948, "highest_NQR_line_MHz": 158}, "O1": {"Vzz_1e21_V_per_m2": -8.32, "asymmetry": 0.0, "isotope": "17O", "quadrupole_coupling_size_MHz": 5.15, "highest_NQR_line_MHz": 1.54}, "O2": {"Vzz_1e21_V_per_m2": 8.6, "asymmetry": 0.0, "isotope": "17O", "quadrupole_coupling_size_MHz": 5.32, "highest_NQR_line_MHz": 1.6}}}, "structure": {"cell": {"a": 3.912, "c": 28.759}, "sites": [["Ca", "3a", 0, 0, 0], ["Bi", "6c", 0, 0, 0.2301], ["O", "6c", 0, 0, 0.0994], ["O", "6c", 0, 0, 0.2997]], "relaxed_in": "r²SCAN+rVV10", "starting_structure": "a calculated one from the Alexandria database"}, "ground_state": {"method": "r²SCAN+rVV10", "program": "dft", "energy_above_hull_meV_per_atom": 99, "magnetic_order": "none"}, "notes_on_the_results": {"notes": ["By Löwdin's projections, Bi's p orbital along the axis of Vzz holds 0.75 electrons, and the two across it 0.57 each on average. These counts move charge from anions to cations, so they compare only between sites with like neighbours, and to about 0.03 electron. In our tests an imbalance of under 0.2 electron followed the gradient poorly.", "The remaining notes are on the crystal's structure and ground state.", "The crystal lies 99 meV per atom above another structure of this formula, one from the Materials Project in space group C2/c."]}, "run_times": {"this_property": ["r²SCAN+rVV10 single point with electric field gradients (7 atoms, 432 k-points, 800 eV cutoff): 24 s on 4 vCPUs (AMD EPYC).", "r²SCAN+rVV10 single point (7 atoms, 432 k-points): 10 s on 4 vCPUs (AMD EPYC).", "Together these used 2.3 vCPU-minutes."]}}